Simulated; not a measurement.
{"series": "Permittivity and gap: perovskite BaTiO₃ with n times 1 Y for Ba and 1 Al for Ti, with its cations in a quasi-random order, stress-free", "what_changes": "the share", "about": "These values are gathered from the members' own records, and the series may have further members that aren't given here. A pair of members is compared in the methods that have both. The methods disagree on it if two put it in opposite orders, each by more than any stated margin, and it's otherwise too close to tell if one is within that margin. Signs are counted likewise. A percentage is null where the mean size is within the margin. Agreement between methods doesn't show that they're right.", "quantities": [{"quantity": "1000 over the mean static permittivity", "methods_and_checks": [{"for": ["n = 0"], "about": "DFT in VASP at 0 K, in small ordered cells, from structures that the learned potential PET-MAD proposed. Each functional has its own relaxations. A ferroelectric cell's permittivity is that of one frozen domain. So a dopant or strain that makes it more polar can lower it here, and yet raise it at room temperature, by bringing the Curie point nearer. No such permittivity has a check against measurements. Of the checks against measurements that bear on such cells, r²SCAN+rVV10 passed 2 and missed 2, as the members' records say."}, {"for": ["n = 1 in 8 formula units, Ba₇YTi₇AlO₂₄", "n = 2 in 8 formula units, Ba₆Y₂Ti₆Al₂O₂₄", "n = 3 in 8 formula units, Ba₅Y₃Ti₅Al₃O₂₄", "n = 4 in 8 formula units, Ba₄Y₄Ti₄Al₄O₂₄"], "about": "DFT in VASP at 0 K, in small ordered cells, from structures that the learned potential PET-MAD proposed. Each functional has its own relaxations. A ferroelectric cell's permittivity is that of one frozen domain. So a dopant or strain that makes it more polar can lower it here, and yet raise it at room temperature, by bringing the Curie point nearer. No such permittivity has a check against measurements. Of the checks against measurements that bear on such cells, r²SCAN+rVV10 passed 2 and missed 3, as the members' records say. It missed the check of changes with doping and alloying. A doped cell is one arrangement in one shape of cell, either of which can decide the sign of a change."}, {"for": ["n = 6 in 8 formula units, Ba₂Y₆Ti₂Al₆O₂₄"], "about": "DFT in VASP at 0 K, in small ordered cells, from structures that the learned potential PET-MAD proposed. Each functional has its own relaxations. A ferroelectric cell's permittivity is that of one frozen domain. So a dopant or strain that makes it more polar can lower it here, and yet raise it at room temperature, by bringing the Curie point nearer. No such permittivity has a check against measurements. Of the checks against measurements that bear on such cells, r²SCAN+rVV10 passed 2 and missed 1, as the members' records say. It missed the check of changes with doping and alloying. A doped cell is one arrangement in one shape of cell, either of which can decide the sign of a change."}], "members": [{"member": "n = 0", "note": "By formal charges, its ions' shifts give a polarisation in µC/cm² of 23.4 in r²SCAN+rVV10, 22.7 in PBEsol and 17.7 in the LDA. Its own record lists a doubt.", "r²SCAN+rVV10": 20.5, "PBEsol": 17.9, "LDA": 11.2}, {"member": "n = 1 in 8 formula units, Ba₇YTi₇AlO₂₄", "note": "Its own record lists a doubt.", "r²SCAN+rVV10": 9.6, "PBEsol": 8.8, "LDA": 6.8}, {"member": "n = 2 in 8 formula units, Ba₆Y₂Ti₆Al₂O₂₄", "note": "As the cell repeats, its added Y and Al atoms form endless rows of sites under 4 Å apart. By formal charges, its ions' shifts give a polarisation in µC/cm² of 24.5 in r²SCAN+rVV10, 27.7 in PBEsol and 23.1 in the LDA. Its own record lists a doubt.", "r²SCAN+rVV10": 13.0, "PBEsol": 14.6, "LDA": 12.8}, {"member": "n = 3 in 8 formula units, Ba₅Y₃Ti₅Al₃O₂₄", "note": "As the cell repeats, its added Y and Al atoms form endless sheets of sites under 4 Å apart. Its own record lists a doubt."}, {"member": "n = 4 in 8 formula units, Ba₄Y₄Ti₄Al₄O₂₄", "note": "As the cell repeats, its added Y and Al atoms form an endless network of sites under 4 Å apart. Its own record lists a doubt."}, {"member": "n = 6 in 8 formula units, Ba₂Y₆Ti₂Al₆O₂₄", "note": "As the cell repeats, its remaining Ba and Ti atoms form endless rows of sites under 4 Å apart. By formal charges, its ions' shifts give a polarisation in µC/cm² of 1.2 in r²SCAN+rVV10, 5.5 in PBEsol and 4.2 in the LDA. Its own record lists a doubt."}]}, {"quantity": "the permittivity between fields of ±1 MV/cm along the most polarisable axis", "methods_and_checks": [{"for": ["n = 0"], "about": "DFT in VASP at 0 K, in small ordered cells, from structures that the learned potential PET-MAD proposed. Each functional has its own relaxations. Of the checks against measurements that bear on such cells, r²SCAN+rVV10 passed none and missed 1, as the members' records say."}, {"for": ["n = 1 in 8 formula units, Ba₇YTi₇AlO₂₄", "n = 2 in 8 formula units, Ba₆Y₂Ti₆Al₂O₂₄", "n = 3 in 8 formula units, Ba₅Y₃Ti₅Al₃O₂₄", "n = 4 in 8 formula units, Ba₄Y₄Ti₄Al₄O₂₄"], "about": "DFT in VASP at 0 K, in small ordered cells, from structures that the learned potential PET-MAD proposed. Each functional has its own relaxations. Of the checks against measurements that bear on such cells, r²SCAN+rVV10 passed none and missed 1, as the members' records say. A doped cell is one arrangement in one shape of cell, either of which can decide the sign of a change."}, {"for": ["n = 6 in 8 formula units, Ba₂Y₆Ti₂Al₆O₂₄"], "about": "DFT in VASP at 0 K, in small ordered cells, from structures that the learned potential PET-MAD proposed. Each functional has its own relaxations. For such cells it has no check against measurements. A doped cell is one arrangement in one shape of cell, either of which can decide the sign of a change."}], "members": [{"member": "n = 0", "note": "The field switches it in the LDA. Its own record lists a doubt.", "r²SCAN+rVV10": 53.4, "PBEsol": 66.4, "LDA": 259.0}, {"member": "n = 1 in 8 formula units, Ba₇YTi₇AlO₂₄", "note": "The field switches it in r²SCAN+rVV10 and PBEsol. Its own record lists a doubt.", "r²SCAN+rVV10": 177.0, "PBEsol": 169.0, "LDA": 158.0}, {"member": "n = 2 in 8 formula units, Ba₆Y₂Ti₆Al₂O₂₄", "note": "As the cell repeats, its added Y and Al atoms form endless rows of sites under 4 Å apart. Its own record lists a doubt.", "r²SCAN+rVV10": 90.5, "PBEsol": 80.4, "LDA": 90.1}, {"member": "n = 3 in 8 formula units, Ba₅Y₃Ti₅Al₃O₂₄", "note": "As the cell repeats, its added Y and Al atoms form endless sheets of sites under 4 Å apart. Its own record lists a doubt."}, {"member": "n = 4 in 8 formula units, Ba₄Y₄Ti₄Al₄O₂₄", "note": "As the cell repeats, its added Y and Al atoms form an endless network of sites under 4 Å apart. Its own record lists a doubt."}, {"member": "n = 6 in 8 formula units, Ba₂Y₆Ti₂Al₆O₂₄", "note": "As the cell repeats, its remaining Ba and Ti atoms form endless rows of sites under 4 Å apart. Its own record lists a doubt."}]}, {"quantity": "the gap, in eV", "methods_and_checks": [{"for": ["n = 0"], "about": "DFT in VASP at 0 K, in small ordered cells, from structures that the learned potential PET-MAD proposed. Each functional has its own relaxations, but for the hybrids and any G₀W₀, which are on the r²SCAN+rVV10 structures. Of the checks against measurements that bear on such cells, HSE06 passed 1 and missed none, as the members' records say."}, {"for": ["n = 1 in 8 formula units, Ba₇YTi₇AlO₂₄", "n = 2 in 8 formula units, Ba₆Y₂Ti₆Al₂O₂₄", "n = 3 in 8 formula units, Ba₅Y₃Ti₅Al₃O₂₄", "n = 4 in 8 formula units, Ba₄Y₄Ti₄Al₄O₂₄", "n = 6 in 8 formula units, Ba₂Y₆Ti₂Al₆O₂₄"], "about": "DFT in VASP at 0 K, in small ordered cells, from structures that the learned potential PET-MAD proposed. Each functional has its own relaxations, but for the hybrids and any G₀W₀, which are on the r²SCAN+rVV10 structures. Of the checks against measurements that bear on such cells, HSE06 passed 1 and missed none, as the members' records say. A doped cell is one arrangement in one shape of cell, either of which can decide the sign of a change."}], "members": [{"member": "n = 0", "note": "Its own record lists a doubt.", "r²SCAN+rVV10": 2.75, "PBEsol": 2.32, "LDA": 2.13, "HSE06": 3.87, "dielectric-dependent hybrid": 3.88, "G₀W₀": 4.3}, {"member": "n = 1 in 8 formula units, Ba₇YTi₇AlO₂₄", "note": "Its own record lists a doubt.", "r²SCAN+rVV10": 2.51, "PBEsol": 2.09, "LDA": 1.99, "HSE06": 3.63, "dielectric-dependent hybrid": 3.65}, {"member": "n = 2 in 8 formula units, Ba₆Y₂Ti₆Al₂O₂₄", "note": "As the cell repeats, its added Y and Al atoms form endless rows of sites under 4 Å apart. Its own record lists a doubt.", "r²SCAN+rVV10": 2.56, "PBEsol": 2.2, "LDA": 2.15, "HSE06": 3.72, "dielectric-dependent hybrid": 3.78}, {"member": "n = 3 in 8 formula units, Ba₅Y₃Ti₅Al₃O₂₄", "note": "As the cell repeats, its added Y and Al atoms form endless sheets of sites under 4 Å apart. Its own record lists a doubt.", "r²SCAN+rVV10": 2.54, "PBEsol": 2.25, "LDA": 2.14, "HSE06": 3.68, "dielectric-dependent hybrid": 3.79}, {"member": "n = 4 in 8 formula units, Ba₄Y₄Ti₄Al₄O₂₄", "note": "As the cell repeats, its added Y and Al atoms form an endless network of sites under 4 Å apart. Its own record lists a doubt.", "r²SCAN+rVV10": 2.85, "PBEsol": 2.52, "LDA": 2.49, "HSE06": 4.02, "dielectric-dependent hybrid": 4.22}, {"member": "n = 6 in 8 formula units, Ba₂Y₆Ti₂Al₆O₂₄", "note": "As the cell repeats, its remaining Ba and Ti atoms form endless rows of sites under 4 Å apart. Its own record lists a doubt.", "r²SCAN+rVV10": 3.23, "PBEsol": 2.91, "LDA": 2.91, "HSE06": 4.45, "dielectric-dependent hybrid": 4.81}], "agreement": {"margin": 0.02, "all methods": {"on_each_member's_sign": {"agree": 6, "disagree": 0}, "on_each_pair's_order": {"agree": 12, "disagree": 1, "too_close_to_tell": 2}}, "PBEsol against r²SCAN+rVV10": {"on_each_member's_sign": {"agree": 6, "disagree": 0}, "on_each_pair's_order": {"agree": 14, "disagree": 0, "too_close_to_tell": 1}, "mean_difference": -0.358, "mean_absolute_difference_as_percent_of_the_mean_size": 13.1, "mean_absolute_difference_in_changes_between_members_as_percent_of_their_mean_size": 21.8}, "LDA against r²SCAN+rVV10": {"on_each_member's_sign": {"agree": 6, "disagree": 0}, "on_each_pair's_order": {"agree": 12, "disagree": 0, "too_close_to_tell": 3}, "mean_difference": -0.438, "mean_absolute_difference_as_percent_of_the_mean_size": 16.0}, "HSE06 against r²SCAN+rVV10": {"on_each_member's_sign": {"agree": 6, "disagree": 0}, "on_each_pair's_order": {"agree": 14, "disagree": 0, "too_close_to_tell": 1}, "mean_difference": 1.16}, "dielectric-dependent hybrid against r²SCAN+rVV10": {"on_each_member's_sign": {"agree": 6, "disagree": 0}, "on_each_pair's_order": {"agree": 14, "disagree": 0, "too_close_to_tell": 1}, "mean_difference": 1.28, "mean_absolute_difference_as_percent_of_the_mean_size": 46.8, "mean_absolute_difference_in_changes_between_members_as_percent_of_their_mean_size": 62.9}}}]}